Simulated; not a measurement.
{"formula": "CoFeO(BO3)", "space_group": "Pnma", "property": "dielectric response", "method": {"name": "r²SCAN+U (U = 2.3 eV on Co and 2.5 eV on Fe) finite displacements for the vibrations and the Born charges, by forces and Berry phases, and HSE06 perturbation theory for the electronic permittivity, at 0 K, in its magnetic order", "program": "dft", "known_error": "In our tests of this method on magnetic insulators in which HSE06 gave a value, most of them with a U, the electronic permittivity was typically 5% from the measured one (12 crystals, whose mean errors reached 10%), and the static one typically 7% (15, many measured at room temperature, whose mean errors reached 21%)."}, "notes": ["Perturbation theory here doesn't take r²SCAN with spin, so the electronic permittivity is HSE06's, on the same structure.", "The indices and the reflectance, at normal incidence, hold well below the gap and above the vibrations, and the polarisability is by Clausius and Mossotti's relation. A single permittivity is a mean over directions, and the single index and the reflectance follow from the mean electronic permittivity. The principal indices are listed lowest first, and the birefringence is their spread.", "Tensors have x along a and y in the plane of a and b, and a Born tensor is that of the atom at its site's listed position, with a row for each direction of the field. An element's sites are numbered in the structure's order.", "The listed frequencies are harmonic, at Γ and transverse, with each degenerate set given once. Stability away from Γ wasn't calculated.", "The remaining notes are on the crystal's structure and ground state.", "In our tests on oxides, the gap in r²SCAN with a U missed measured ones by 0.5 eV on average, and was about as often too wide as too narrow.", "r²SCAN+U can choose the wrong magnetic order, or give one to a crystal that really has none."], "caution": "Some of these results are doubtful; see the notes after them.", "structure": {"cell": {"a": 9.334, "b": 3.114, "c": 9.394}, "sites": [["Co", "4c", 0.1015, 0.25, 0.1855], ["Fe", "4c", 0.1174, 0.25, 0.5679], ["B", "4c", 0.1682, 0.25, 0.8708], ["O", "4c", 0.0077, 0.25, 0.3837], ["O", "4c", 0.0243, 0.25, 0.8703], ["O", "4c", 0.2426, 0.25, 1.0001], ["O", "4c", 0.2447, 0.25, 0.7436]], "relaxed_in": "r²SCAN+U (U = 2.3 eV on Co and 2.5 eV on Fe)", "starting_structure": "a calculated one from the Alexandria database"}, "values": {"static_permittivity": 12.5, "electronic_permittivity": 4.2, "ionic_permittivity": 8.28, "refractive_index": 2.05, "principal_refractive_indices": [2.03, 2.045, 2.072], "birefringence": 0.041, "reflectance_below_the_gap": 0.118, "electronic_polarisability_Å3_per_formula_unit": 8.41, "static_permittivity_tensor": [[10.8, 0, 0], [0, 15.1, 0], [0, 0, 11.6]], "electronic_permittivity_tensor": [[4.29, 0, 0], [0, 4.18, 0], [0, 0, 4.12]], "born_charges_e": [{"site": "Co", "mean": 2.37, "tensor": [[2.5, 0, -0.1], [0, 2.37, 0], [-0.33, 0, 2.23]]}, {"site": "Fe", "mean": 3.45, "tensor": [[3.29, 0, 0.6], [0, 4.16, 0], [0.49, 0, 2.9]]}, {"site": "B", "mean": 2.28, "tensor": [[2.99, 0, 0.49], [0, 0.54, 0], [0.32, 0, 3.3]]}, {"site": "O1", "mean": -2.08, "tensor": [[-1.89, 0, -0.26], [0, -2.53, 0], [-0.07, 0, -1.82]]}, {"site": "O2", "mean": -1.94, "tensor": [[-2.75, 0, -0.22], [0, -1.51, 0], [-0.31, 0, -1.54]]}, {"site": "O3", "mean": -2.11, "tensor": [[-2.13, 0, -0.73], [0, -1.73, 0], [-0.57, 0, -2.48]]}, {"site": "O4", "mean": -1.97, "tensor": [[-2.01, 0, 0.07], [0, -1.3, 0], [0.02, 0, -2.59]]}], "infrared_active_frequencies_cm-1": [131, 132, 134, 183, 187, 193, 217, 218, 246, 268, 272, 307, 316, 349, 372, 375, 400, 474, 488, 506, 533, 602, 613, 632, 638, 713, 935, 946, 1150, 1236, 1336, 1385], "permittivity_that_each_adds": [0.02, 0.04, 0.37, 1.75, 0.14, 0.9, 0.01, 0.35, 0.07, 0.17, 0.03, 0.0, 1.25, 0.66, 0.49, 0.3, 0.58, 0.33, 0.15, 0.05, 0.01, 0.0, 0.0, 0.0, 0.01, 0.11, 0.01, 0.0, 0.29, 0.01, 0.18, 0.0], "other_optical_frequencies_cm-1": [91, 95, 106, 109, 122, 141, 142, 159, 165, 169, 193, 197, 222, 224, 237, 237, 243, 245, 273, 281, 286, 302, 345, 347, 352, 366, 370, 371, 402, 412, 414, 438, 447, 448, 571, 577, 608, 615, 633, 634, 711, 712, 712, 937, 953, 1149, 1252, 1347, 1379], "highest_polar_longitudinal_frequency_cm-1": 1429}, "ground_state": {"method": "r²SCAN+U", "program": "dft", "energy_above_hull_meV_per_atom": 25, "magnetic_order": "ferrimagnetic"}, "notes_on_the_results": {"notes": ["Of the 8.28 that the ions add to the mean permittivity, 1.75 comes from the vibration at 183 cm⁻¹ (kinetic energy 78% O), 1.25 from that at 316 cm⁻¹ (65% O and 23% Co) and 0.90 from that at 193 cm⁻¹ (65% O and 25% Fe). The lowest vibration that adds 0.1 or more is at 134 cm⁻¹ (49% Fe, 35% Co and 15% O), and adds 0.37. The polar vibrations' mean frequency, weighted by what each adds and taken over inverse squares, is 240 cm⁻¹.", "The lowest optical vibration's kinetic energy is 52% Fe, 28% O and 19% Co, and the highest one's 69% B and 31% O.", "Where the gap without exact exchange is narrow or closed, as it is here, HSE06's electronic permittivity can be far off.", "The structure's symmetry forbids piezoelectricity.", "For comparison, the crystal was relaxed again and calculated wholly in PBEsol, with a U of 3.32 eV on Co and 3.5 eV on Fe. Its volume there is 0.8% smaller. Its gap on the k-mesh is then 0.96 eV. That gives a mean electronic permittivity of 5.60 and a static one of 14.9, with the lowest vibration at 88 cm⁻¹. That relaxation, and any run in PBEsol with phonons or Berry phases, count in this record's times, but not in its values.", "The remaining notes are on the crystal's structure and ground state.", "In rougher runs, whose k-points may differ, another magnetic order lies only 1.4 meV per Co or Fe atom above the one that is given, and has a gap in r²SCAN+U that is about 0.4 eV wider."]}, "run_times": {"this_property": ["r²SCAN+U finite-difference Γ-point phonons with their ground state (28 atoms, 48 k-points, spin-polarised): 17 min on 16 vCPUs (Intel Xeon).", "r²SCAN+U single point with Berry-phase polarisation, 29 runs (28 atoms, 81 k-points, spin-polarised): 17 s to 1.7 min each on 16 vCPUs, summing to 26 min.", "HSE06 single point (28 atoms, 20 k-points, spin-polarised): 3.0 min on 16 vCPUs (AMD EPYC).", "HSE06 DFPT permittivity and Born charges with their ground state (28 atoms, 20 k-points, further k-points of its own for the field's response, spin-polarised): 17 min on 32 vCPUs (Intel Xeon).", "PBEsol+U single point, 2 runs (28 atoms, 32 k-points, spin-polarised): 38 to 39 s each on 4 vCPUs (Intel Xeon).", "PBEsol+U single point, 2 runs (28 atoms, spin-polarised): 24 s (144 k-points) and 27 s (128 k-points) on 16 vCPUs (Intel Xeon).", "PBEsol+U search for the lowest filling of the orbitals (28 atoms, 12 k-points, spin-polarised, light settings): 7.5 min on 4 vCPUs (Intel Xeon).", "PBEsol+U relaxation, 2 runs (28 atoms, spin-polarised): 19 s (84 k-points, 2 steps) and 45 s (32 k-points, 7 steps) on 16 vCPUs (Intel Xeon).", "PBEsol+U single point with band energies, 2 runs (28 atoms, 144 k-points, spin-polarised): 12 s (bands at 4 k-points) and 57 s (bands at 88 k-points) on 16 vCPUs (Intel Xeon).", "PBEsol+U DFPT Γ-point phonons, permittivity and Born charges with their ground state (28 atoms, 90 k-points, 360-point k-mesh for the field's response in a reduced basis, spin-polarised): 1.8 h on 16 vCPUs (Intel Xeon).", "Together these used 51 vCPU-hours."]}}